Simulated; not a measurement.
{"material": "amorphous C₇₉B₁₂H₉ at 2.801 g/cm³", "family": "covalent amorphous films", "design": {"base": "C", "second": "H", "second_percent": 9, "third": "B", "third_percent": 12, "fourth": null, "fourth_percent": 0, "packing": 89}, "nominal_atomic_percent": {"B": 12.0, "C": 79.0, "H": 9.0}, "method": "One cell of this glass, which learned potentials quenched from the melt and DFT then relaxed. One cell's values scatter about the glass's. Springs hindered gas molecules from forming while it was hot, and where there is Si they also hinder any O from bonding to C or H. The density is an input. So fast a quench leaves far more dangling bonds than a real film has, and the composition may really crystallise or unmix. VASP then calculated the cells in r²SCAN+rVV10 at one k-point, without spin. A cell counts as relaxed if no force is over 0.15 eV/Å. A learned potential proposes how the ions follow a strain or a field, and directions in which it slides are pinned. That can leave one cell's modulus a fifth too high. The moduli are Voigt's averages, an upper bound. Neighbours are counted within 0.4 Å of the sum of their covalent radii but not across four-membered rings, and their means are over the atoms other than hydrogen. The mean bond length averages each kind of bond's median, and leaves out bonds to hydrogen. The formation energy is from the elements' crystals and molecules, whose runs had their own cutoff and k-meshes, with no correction. The electrons' responses are plain r²SCAN's. The spectrum is of independent electrons on a finer mesh, with the empty bands raised by HSE06's shift. The index is at 633 nm, from ε∞ in a finite field, with that spectrum's dispersion. A defect's absorption can pull a cell's index below √ε∞.", "check_against_measurements": {"summary": "Against measurements on deposited films, at their measured densities, this method's mean error, and its root-mean-square error in a change, were: Young's modulus 15% high and 31% (9 cases, and 4 with no value); index 31% high and 76% (10 cases, and 7 with no value); dielectric constant κ 4% low and 23% (13 cases, and 1 with no value). Over amorphous materials of all sorts, they were 1% high and 2% for 50 bond lengths, and 1% high and 13% for 53 coordination numbers. The index did no better than predicting no change. No formation energy or thermal conductivity was compared.", "properties": {"Young's modulus": {"bar": "missed, with an error in a change of 31%, against a bar of 22% and 143% for predicting no change", "least_change_taken_as_resolved": "37%"}, "dielectric constant κ": {"bar": "missed, with an error in a change of 23%, against a bar of 15% and 40% for predicting no change", "least_change_taken_as_resolved": "27%"}, "mean bond length": {"bar": "missed, with an error in a change of 2.7% among films, against a bar of 2% and 22% for predicting no change", "least_change_taken_as_resolved": "4%"}, "mean coordination number": {"bar": "missed, with an error in a change of 13% (15% among films), against a bar of 10% and 69% for predicting no change", "least_change_taken_as_resolved": "17%"}}, "failed": {"refractive index": "an error in a change of 76%, against a bar of 3.5% and 18% for predicting no change"}}, "atoms_in_the_cell": {"B": 13, "C": 84, "H": 9}, "density_g_per_cm3": 2.801, "youngs_modulus_gpa": 549.897, "mean_coordination": 3.711, "mean_bond_length_angstrom": 1.542, "formation_energy_ev_per_atom": 0.486, "pressure_gpa": 6.171, "bulk_modulus_gpa": 302.523, "shear_modulus_gpa": 229.689, "hse06_gap_between_levels_at_gamma_ev": 0.897, "failures": ["It gave no response to a field. The electrons didn't reach self-consistency."], "structure_from_the_learned_potential": {"cubic_cell_side_angstrom": 8.823, "positions_angstrom": {"B": [[7.97, 6.761, 5.215], [6.369, 2.992, 4.109], [7.52, 5.004, 0.713], [0.937, 7.575, 0.924], [4.919, 5.1, 1.536], [4.121, 0.819, 7.928], [2.057, 3.404, 2.541], [1.706, 2.454, 8.491], [5.226, 8.73, 0.08], [5.563, 1.758, 6.727], [5.835, 6.929, 2.555], [8.362, 4.449, 7.257], [3.875, 4.571, 8.109]], "C": [[8.255, 7.966, 1.738], [7.151, 4.619, 6.263], [8.368, 2.021, 6.259], [8.137, 5.835, 2.988], [3.047, 4.083, 4.886], [6.01, 2.798, 0.382], [2.817, 0.046, 3.987], [1.734, 3.157, 7.112], [8.185, 0.217, 4.137], [2.601, 1.018, 2.817], [5.883, 8.071, 4.684], [0.782, 2.688, 2.012], [6.003, 6.736, 6.707], [7.352, 2.656, 2.943], [5.23, 6.814, 4.006], [4.291, 2.928, 2.349], [5.832, 0.314, 7.416], [3.443, 4.991, 3.696], [3.743, 6.522, 4.128], [2.928, 7.511, 3.346], [1.132, 4.505, 6.952], [7.284, 1.359, 2.202], [1.023, 1.147, 2.161], [4.618, 4.334, 2.895], [8.49, 0.488, 2.576], [2.833, 5.963, 6.269], [2.091, 4.932, 3.004], [3.28, 1.612, 5.673], [8.403, 3.4, 2.436], [1.39, 0.933, 8.471], [3.182, 2.742, 4.648], [6.087, 4.384, 0.57], [1.039, 2.228, 6.079], [7.791, 2.811, 7.273], [4.224, 1.003, 0.741], [1.228, 5.286, 4.287], [1.695, 0.161, 4.882], [1.91, 0.999, 6.033], [1.595, 5.409, 8.102], [5.584, 8.016, 6.28], [1.993, 5.626, 1.609], [2.96, 5.843, 7.711], [6.33, 2.781, 7.575], [3.905, 0.421, 5.015], [1.965, 4.956, 5.607], [8.205, 5.863, 8.335], [3.11, 0.311, 1.528], [3.395, 7.612, 1.942], [6.706, 5.902, 5.764], [7.599, 1.373, 5.199], [3.137, 2.394, 3.142], [3.992, 8.076, 6.116], [4.789, 7.217, 0.09], [8.819, 5.822, 4.242], [0.657, 6.66, 8.296], [5.268, 0.591, 4.405], [0.826, 7.693, 7.155], [7.1, 1.687, 0.703], [4.749, 2.301, 1.16], [3.492, 6.827, 5.537], [3.338, 7.101, 8.432], [7.405, 8.025, 0.441], [5.886, 5.614, 4.555], [6.129, 1.686, 5.117], [1.615, 0.298, 0.966], [5.451, 4.879, 8.106], [0.454, 8.511, 4.918], [3.249, 3.228, 7.395], [4.765, 6.84, 1.526], [7.395, 7.115, 2.753], [1.835, 0.056, 7.285], [1.576, 4.74, 0.616], [7.288, 7.841, 4.17], [8.178, 4.81, 2.114], [6.785, 0.364, 8.743], [3.248, 8.379, 7.472], [5.751, 6.377, 8.09], [1.534, 3.344, 0.869], [3.965, 2.08, 6.912], [7.125, 6.717, 8.629], [5.953, 4.077, 6.956], [0.075, 7.686, 6.042], [2.492, 6.875, 1.09], [5.7, 4.397, 3.98]], "H": [[5.155, 3.979, 6.216], [8.036, 2.114, 0.34], [7.447, 4.037, 5.379], [3.854, 4.739, 0.744], [5.12, 0.787, 3.348], [1.893, 7.172, 3.332], [1.112, 2.671, 5.078], [0.306, 0.975, 8.335], [6.422, 0.773, 2.481]]}}, "structure_relaxed_by_dft": {"cubic_cell_side_angstrom": 8.823, "positions_angstrom": {"B": [[7.972, 6.783, 5.207], [6.349, 3.003, 4.08], [7.531, 4.966, 0.724], [0.92, 7.576, 0.922], [4.931, 5.11, 1.555], [4.085, 0.836, 7.959], [1.999, 3.408, 2.702], [1.674, 2.443, 8.454], [5.231, 8.724, 0.072], [5.583, 1.744, 6.734], [5.841, 6.958, 2.562], [8.377, 4.423, 7.25], [3.882, 4.566, 8.126]], "C": [[8.285, 7.957, 1.73], [7.159, 4.628, 6.272], [8.348, 2.03, 6.23], [8.13, 5.828, 2.983], [3.046, 4.08, 4.896], [6.024, 2.802, 0.393], [2.818, 0.045, 3.979], [1.729, 3.157, 7.081], [8.195, 0.224, 4.12], [2.605, 1.02, 2.812], [5.884, 8.085, 4.682], [0.818, 2.693, 2.013], [6.006, 6.743, 6.699], [7.354, 2.649, 2.95], [5.228, 6.831, 4.003], [4.316, 2.923, 2.347], [5.859, 0.311, 7.428], [3.434, 5.004, 3.713], [3.738, 6.535, 4.129], [2.922, 7.503, 3.334], [1.13, 4.508, 6.933], [7.31, 1.354, 2.199], [1.057, 1.142, 2.163], [4.614, 4.358, 2.895], [8.502, 0.488, 2.569], [2.819, 5.986, 6.266], [2.072, 4.947, 3.03], [3.274, 1.609, 5.66], [8.405, 3.399, 2.467], [1.385, 0.917, 8.466], [3.19, 2.744, 4.644], [6.102, 4.384, 0.594], [1.023, 2.211, 6.06], [7.775, 2.842, 7.257], [4.252, 0.985, 0.753], [1.207, 5.303, 4.308], [1.703, 0.147, 4.884], [1.898, 0.973, 6.042], [1.608, 5.396, 8.104], [5.585, 8.022, 6.276], [1.978, 5.608, 1.614], [2.974, 5.83, 7.701], [6.3, 2.786, 7.606], [3.902, 0.426, 5.01], [1.969, 4.962, 5.617], [8.216, 5.886, 8.326], [3.127, 0.302, 1.53], [3.408, 7.607, 1.936], [6.676, 5.894, 5.775], [7.593, 1.389, 5.173], [3.147, 2.407, 3.128], [4.0, 8.088, 6.126], [4.802, 7.212, 0.078], [8.785, 5.803, 4.261], [0.681, 6.65, 8.285], [5.266, 0.6, 4.397], [0.829, 7.683, 7.168], [7.118, 1.695, 0.71], [4.775, 2.301, 1.18], [3.48, 6.85, 5.539], [3.348, 7.086, 8.433], [7.413, 8.035, 0.43], [5.891, 5.623, 4.54], [6.119, 1.697, 5.115], [1.632, 0.294, 0.971], [5.46, 4.876, 8.113], [0.437, 8.535, 4.942], [3.214, 3.197, 7.428], [4.774, 6.852, 1.529], [7.397, 7.118, 2.747], [1.831, 0.044, 7.301], [1.558, 4.719, 0.606], [7.29, 7.839, 4.172], [8.211, 4.801, 2.11], [6.816, 0.37, 8.727], [3.249, 8.377, 7.486], [5.765, 6.371, 8.098], [1.392, 3.337, 0.785], [3.935, 2.057, 6.914], [7.141, 6.722, 8.622], [5.939, 4.08, 6.962], [0.065, 7.716, 6.059], [2.512, 6.857, 1.072], [5.714, 4.413, 3.96]], "H": [[5.16, 3.993, 6.202], [8.051, 2.118, 0.324], [7.45, 4.063, 5.373], [3.842, 4.716, 0.71], [5.12, 0.8, 3.338], [1.888, 7.153, 3.313], [1.112, 2.652, 5.06], [0.293, 0.936, 8.342], [6.444, 0.756, 2.465]]}}, "run_times": ["melt and quenches on learned NEPs in LAMMPS, and an anneal on PET-MAD-S 1.6, 6 runs (104 to 106 atoms): 3,708 to 6,597 s each on 4 vCPUs (AMD EPYC, Intel Xeon).", "r²SCAN+rVV10 relaxation in VASP, 6 runs (104 to 106 atoms): 265 to 640 s each on 16 vCPUs (AMD EPYC).", "r²SCAN response to a field in VASP, with no result, 3 runs: 47 to 2,070 s each on 16 vCPUs (AMD EPYC, Intel Xeon).", "r²SCAN+rVV10 elastic constants in VASP, 6 runs (104 to 106 atoms): 656 to 1,146 s each on 16 vCPUs (AMD EPYC).", "HSE06 levels in VASP, 4 runs (105 to 106 atoms): 40 to 67 s each on 16 vCPUs (AMD EPYC, Intel Xeon).", "r²SCAN optical spectrum in VASP, 4 runs (105 to 106 atoms): 176 to 325 s each on 16 vCPUs (AMD EPYC, Intel Xeon).", "r²SCAN response to a field in VASP (105 atoms): 1,116 s on 16 vCPUs (Intel Xeon).", "r²SCAN+rVV10 force constants in VASP (105 atoms): 445 s on 16 vCPUs (AMD EPYC)."]}